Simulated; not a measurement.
{"material": "amorphous SiO₂/largely crystalline HfO₂ with an oxide layer of 75% Ta and 25% Be", "family": "dipole layers between amorphous silica and largely crystalline hafnia", "design": {"dopant": "Ta", "codopant": "Be", "share": 25}, "added_cations_1e14_per_cm2": {"Be": 1.81, "Ta": 5.44}, "method": "Learned potentials made this structure. NEP89 quenched the two films, and PET-MAD relaxed them, and then, with every mass set to 25 u, melted the middle of the stack at 5000 K, held it at 3200 K for 4.5 ps, cooled it to 1400 K in 9 ps and then to 100 K, and relaxed it. r²SCAN at 500 eV (PAW, Γ point, dipole correction) then relaxed it for up to 12 steps, towards 0.12 eV/Å. Atoms tagged 0 stayed where the potentials put them, and those tagged 2 moved as one body. The undoped stacks' and crystalline oxides' values were calculated beforehand in the DFT code, with the same PAW files. A threshold shift is the vacuum step of a blank, which is the same stack with a layer of HfO₂, less this stack's.", "check_against_measurements": "This method missed its check: for six elements, differences between mean shifts were 0.32 V off, where 0.25 was allowed and predicting no change gives 0.44. That supports a large change's direction, and not its size. The other quantities are unchecked. No measured shift was compared for Be.", "limits": "There is no silicon channel, gate metal or fixed charge, and the layer was put at the interface by hand. The potentials have no explicit long-range electrostatics. PET-MAD's energies favour large dipoles more than r²SCAN's do, so it probably exaggerates differences between layers. The slab's free faces can set its gap. The melt's height is fixed by an assumed volume for each oxide, which the added thickness mostly repeats.", "note": "This is one small glass. Its step scatters from glass to glass by 0.6 to 1.2 V, depending on the layer, so only the mean of many is a prediction. A state's shares are as the DFT code divides it among the atoms, and another division would give other shares.", "zero_of_the_shifts": "The blank only adds HfO₂ to HfO₂, which should shift nothing, yet its vacuum step lies 0.26 ± 0.05 V from that of the stack with no layer, for an unknown cause. So the zero of these shifts is unsure by about that much, and those from the blank were mostly more negative than the measured ones. This layer's mean shift is negative from the blank and positive from the stack with no layer, so the calculation doesn't show which way it moves a threshold.", "threshold_shift_of_all_cells_V": {"mean": -0.051, "standard_error": 0.069, "cells": 128, "mean_from_the_stack_with_no_layer": 0.214}, "r2SCAN": {"vacuum_step_hafnia_less_silica_eV": -1.745, "slab_gap_eV": 4.008, "highest_filled_state_shares": {"O": 0.96, "Si": 0.04, "Hf": 0.0, "Ta": 0.0, "Be": 0.0}, "lowest_empty_state_shares": {"O": 0.33, "Si": 0.0, "Hf": 0.09, "Ta": 0.58, "Be": 0.0}, "threshold_shift_V": 0.949, "largest_force_left_eV_per_angstrom": 0.116, "dopants": {"Be": {"effective_coordination_number": 2.88, "oxygen_bond_angstrom": 1.558, "share_of_its_oxygens_on_Si": 0.33, "share_of_its_oxygens_on_Hf": 0.5}, "Ta": {"effective_coordination_number": 5.35, "oxygen_bond_angstrom": 1.952, "share_of_its_oxygens_on_Si": 0.3, "share_of_its_oxygens_on_Hf": 0.6}}, "Si_O_Si_bridges": 43, "oxygens_on_one_Si": 10, "O_O_bonds": 0}, "structure_from_the_learned_potentials": {"cell_angstrom": [10.5, 10.5, 29.0], "elements": "O Si O O Si O O O Si O O O Si Si O O Si O O Si Si Si O O O O O O O Si Si O O Si O Si Si O Si O O O O O O O Si O O Si O Si O Si O Si O O O Si O O O Si O O Si Si O O O O O O Hf O O Hf O Hf O Hf O O Hf O O O O O O Hf O O Hf Hf O O Hf O Hf O O O O O O Hf Hf Hf O Hf O Hf Hf O Hf O O O O Hf O O O Hf Hf O O Hf O O O Hf O O Hf O O O Hf O O O O O O O Ta Be O Be O Ta O Ta O O O O O O O O O Ta Ta O Ta", "tags": "1110100111100111100000000110110111001101000010001111101001101001000010112221222212112121221121211111221121111122211211221122122112221211122212211111111111111111111111111", "positions_angstrom": [[8.567, 1.419, 14.469], [9.184, 9.026, 11.558], [6.005, 6.192, 9.04], [5.727, 4.44, 7.237], [4.214, 8.527, 11.572], [9.86, 3.636, 5.838], [4.069, 10.345, 7.576], [1.199, 6.955, 10.266], [1.052, 3.24, 10.856], [6.821, 3.727, 9.506], [0.112, 3.74, 12.069], [3.89, 1.062, 5.234], [5.192, 7.603, 6.022], [3.076, 2.327, 12.983], [5.252, 6.194, 14.63], [3.242, 5.752, 9.028], [1.623, 5.855, 9.153], [2.062, 2.992, 5.586], [9.553, 6.292, 5.996], [6.739, 4.906, 8.395], [4.602, 10.347, 6.031], [10.162, 10.208, 6.463], [0.714, 2.523, 7.774], [4.682, 3.587, 5.149], [3.867, 2.398, 7.492], [10.442, 8.246, 12.208], [7.064, 1.809, 16.47], [0.279, 1.008, 5.666], [8.682, 1.95, 9.056], [8.624, 8.768, 9.267], [3.622, 2.554, 5.872], [1.158, 4.401, 9.715], [2.307, 3.384, 14.078], [1.29, 7.431, 11.815], [6.201, 0.14, 6.198], [4.479, 6.776, 8.865], [9.366, 0.118, 13.989], [0.567, 1.838, 10.193], [4.22, 1.172, 8.518], [3.87, 1.257, 10.062], [7.399, 4.626, 5.261], [4.439, 8.884, 5.324], [8.222, 4.952, 7.708], [5.248, 6.187, 5.227], [5.914, 1.432, 8.513], [1.017, 6.368, 7.703], [5.783, 4.693, 5.645], [9.318, 7.638, 8.331], [4.861, 8.766, 15.338], [5.542, 7.766, 14.272], [4.766, 10.054, 11.639], [5.019, 1.11, 11.29], [8.072, 8.115, 10.702], [8.778, 4.847, 6.162], [4.408, 3.633, 15.724], [7.301, 9.563, 6.701], [8.658, 9.953, 5.922], [4.626, 2.153, 12.485], [2.633, 8.328, 11.981], [10.303, 7.266, 7.087], [6.562, 1.47, 10.895], [10.142, 0.188, 8.018], [4.367, 7.405, 7.392], [7.073, 2.106, 9.446], [7.586, 9.566, 8.304], [0.325, 8.695, 6.433], [10.347, 1.604, 8.785], [0.586, 2.57, 6.158], [1.213, 6.153, 12.824], [6.732, 8.081, 6.299], [9.632, 9.75, 10.155], [4.384, 7.891, 10.073], [8.717, 9.436, 21.836], [5.218, 6.713, 22.035], [1.719, 8.187, 23.421], [3.361, 8.104, 20.088], [3.46, 1.791, 23.845], [10.464, 0.35, 22.315], [5.211, 4.183, 21.839], [10.465, 5.599, 22.322], [7.178, 2.688, 19.509], [5.22, 8.186, 23.426], [3.515, 5.297, 20.052], [1.683, 7.846, 18.181], [6.966, 0.349, 22.322], [3.556, 0.128, 20.089], [6.964, 1.788, 23.85], [4.958, 10.238, 17.976], [10.468, 9.482, 23.788], [1.716, 6.712, 22.033], [8.744, 5.432, 18.343], [8.806, 3.949, 19.657], [1.714, 1.463, 22.029], [9.69, 3.944, 14.608], [8.712, 2.935, 23.426], [1.615, 9.209, 19.765], [3.16, 0.993, 16.478], [7.182, 7.975, 14.422], [2.569, 4.206, 16.375], [6.959, 5.182, 20.245], [1.712, 2.935, 23.422], [6.971, 9.482, 23.798], [1.674, 0.198, 18.403], [3.737, 5.784, 16.792], [3.467, 7.043, 23.845], [10.367, 8.058, 19.875], [3.418, 2.74, 19.937], [5.338, 3.722, 19.707], [10.47, 1.358, 18.263], [3.287, 6.682, 18.554], [10.464, 1.788, 23.846], [3.466, 5.6, 22.32], [8.717, 6.713, 22.034], [6.761, 1.0, 18.179], [1.74, 3.963, 19.719], [8.715, 1.466, 22.033], [10.403, 6.698, 18.357], [1.592, 5.285, 18.141], [3.47, 9.485, 23.797], [10.469, 7.04, 23.849], [9.256, 2.955, 17.517], [8.664, 9.312, 19.762], [5.223, 9.433, 21.84], [5.216, 1.462, 22.036], [5.076, 2.242, 18.258], [8.719, 8.186, 23.423], [6.965, 5.598, 22.323], [0.026, 5.33, 20.171], [9.958, 7.346, 16.311], [3.465, 0.349, 22.319], [6.955, 4.231, 23.8], [1.722, 9.434, 21.836], [0.032, 2.778, 19.751], [5.212, 2.937, 23.425], [6.958, 8.023, 20.121], [10.425, 0.066, 20.201], [5.159, 9.073, 19.786], [8.706, 4.185, 21.842], [6.969, 7.039, 23.851], [1.712, 4.184, 21.839], [6.979, 6.56, 18.696], [10.457, 4.231, 23.796], [3.461, 4.234, 23.797], [5.738, 4.875, 18.075], [2.069, 2.808, 17.899], [1.283, 5.282, 15.411], [8.759, 0.307, 18.311], [5.145, 7.538, 18.386], [3.404, 1.277, 18.398], [5.404, 9.446, 16.57], [6.973, 9.537, 16.793], [0.177, 8.501, 15.574], [6.995, 6.62, 16.606], [1.756, 0.418, 15.223], [0.41, 1.297, 16.26], [8.068, 8.14, 16.104], [8.61, 10.008, 12.685], [2.848, 0.921, 13.719], [8.537, 7.963, 18.179], [5.087, 7.821, 12.726], [0.399, 0.478, 13.756], [9.393, 9.388, 15.129], [1.549, 9.113, 15.499], [2.436, 2.884, 11.602], [6.834, 0.017, 20.096], [8.48, 2.83, 15.749], [5.589, 5.028, 16.051], [7.188, 4.172, 15.474], [0.719, 4.548, 13.745]]}, "structure_after_r2SCAN": {"cell_angstrom": [10.5, 10.5, 29.0], "elements": "O Si O O Si O O O Si O O O Si Si O O Si O O Si Si Si O O O O O O O Si Si O O Si O Si Si O Si O O O O O O O Si O O Si O Si O Si O Si O O O Si O O O Si O O Si Si O O O O O O Hf O O Hf O Hf O Hf O O Hf O O O O O O Hf O O Hf Hf O O Hf O Hf O O O O O O Hf Hf Hf O Hf O Hf Hf O Hf O O O O Hf O O O Hf Hf O O Hf O O O Hf O O Hf O O O Hf O O O O O O O Ta Be O Be O Ta O Ta O O O O O O O O O Ta Ta O Ta", "tags": "1110100111100111100000000110110111001101000010001111101001101001000010112221222212112121221121211111221121111122211211221122122112221211122212211111111111111111111111111", "positions_angstrom": [[8.576, 1.403, 14.357], [9.155, 8.955, 11.54], [6.004, 6.192, 9.042], [5.727, 4.44, 7.237], [4.188, 8.52, 11.55], [9.86, 3.636, 5.838], [4.069, 10.345, 7.576], [1.208, 6.959, 10.247], [1.07, 3.237, 10.826], [6.825, 3.727, 9.506], [0.144, 3.715, 12.055], [3.89, 1.062, 5.234], [5.192, 7.603, 6.022], [3.075, 2.285, 12.923], [5.236, 6.041, 14.533], [3.248, 5.744, 9.024], [1.631, 5.855, 9.142], [2.062, 2.992, 5.586], [9.553, 6.292, 5.996], [6.739, 4.906, 8.395], [4.602, 10.347, 6.031], [10.162, 10.208, 6.463], [0.714, 2.523, 7.774], [4.682, 3.587, 5.149], [3.867, 2.398, 7.492], [10.404, 8.168, 12.203], [7.116, 1.72, 16.408], [0.279, 1.008, 5.666], [8.686, 1.947, 9.059], [8.615, 8.755, 9.258], [3.622, 2.554, 5.872], [1.156, 4.402, 9.696], [2.3, 3.325, 14.031], [1.294, 7.431, 11.793], [6.201, 0.14, 6.198], [4.479, 6.776, 8.865], [9.324, 0.052, 13.93], [0.582, 1.827, 10.185], [4.22, 1.172, 8.518], [3.884, 1.204, 10.067], [7.399, 4.626, 5.261], [4.439, 8.884, 5.324], [8.222, 4.952, 7.708], [5.248, 6.187, 5.227], [5.913, 1.446, 8.51], [1.017, 6.368, 7.703], [5.783, 4.693, 5.645], [9.318, 7.638, 8.331], [4.795, 8.595, 15.299], [5.489, 7.626, 14.213], [4.812, 10.016, 11.654], [5.043, 1.072, 11.285], [8.048, 8.072, 10.669], [8.778, 4.847, 6.162], [4.421, 3.482, 15.639], [7.301, 9.563, 6.701], [8.658, 9.953, 5.922], [4.635, 2.116, 12.474], [2.596, 8.388, 11.943], [10.303, 7.266, 7.087], [6.578, 1.449, 10.886], [10.142, 0.188, 8.018], [4.367, 7.405, 7.392], [7.077, 2.107, 9.443], [7.586, 9.566, 8.304], [0.325, 8.695, 6.433], [10.347, 1.604, 8.785], [0.586, 2.57, 6.158], [1.3, 6.137, 12.784], [6.732, 8.081, 6.299], [9.635, 9.705, 10.162], [4.358, 7.9, 10.052], [8.704, 9.252, 21.741], [5.204, 6.529, 21.94], [1.705, 8.003, 23.326], [3.338, 7.943, 20.003], [3.446, 1.608, 23.75], [10.451, 0.167, 22.22], [5.197, 4.0, 21.744], [10.451, 5.416, 22.227], [7.185, 2.529, 19.419], [5.206, 8.002, 23.331], [3.495, 5.138, 19.966], [1.668, 7.707, 18.08], [6.952, 0.165, 22.227], [3.535, -0.036, 19.999], [6.95, 1.605, 23.755], [4.896, 10.08, 17.884], [10.454, 9.298, 23.693], [1.702, 6.529, 21.938], [8.731, 5.303, 18.252], [8.808, 3.796, 19.551], [1.701, 1.279, 21.934], [9.749, 3.925, 14.614], [8.698, 2.752, 23.331], [1.598, 9.051, 19.666], [3.131, 0.872, 16.377], [7.127, 7.871, 14.346], [2.582, 4.067, 16.288], [6.95, 5.018, 20.153], [1.698, 2.751, 23.327], [6.957, 9.299, 23.703], [1.659, 0.054, 18.315], [3.762, 5.622, 16.738], [3.454, 6.859, 23.75], [10.346, 7.892, 19.772], [3.41, 2.574, 19.836], [5.353, 3.548, 19.61], [10.463, 1.224, 18.177], [3.263, 6.53, 18.477], [10.45, 1.604, 23.751], [3.452, 5.416, 22.225], [8.703, 6.529, 21.939], [6.752, 0.833, 18.056], [1.729, 3.807, 19.627], [8.701, 1.282, 21.938], [10.389, 6.557, 18.243], [1.581, 5.142, 18.053], [3.456, 9.301, 23.702], [10.455, 6.856, 23.754], [9.286, 2.856, 17.467], [8.653, 9.161, 19.665], [5.209, 9.25, 21.745], [5.202, 1.278, 21.941], [5.082, 2.07, 18.175], [8.705, 8.003, 23.328], [6.951, 5.414, 22.228], [0.014, 5.169, 20.071], [9.912, 7.246, 16.197], [3.451, 0.165, 22.224], [6.942, 4.047, 23.705], [1.708, 9.25, 21.74], [0.031, 2.612, 19.683], [5.198, 2.753, 23.33], [6.948, 7.865, 20.039], [10.415, -0.106, 20.108], [5.141, 8.914, 19.697], [8.692, 4.002, 21.747], [6.956, 6.855, 23.756], [1.698, 4.0, 21.744], [6.967, 6.41, 18.615], [10.444, 4.047, 23.701], [3.447, 4.05, 23.702], [5.763, 4.703, 17.984], [2.057, 2.669, 17.813], [1.366, 5.251, 15.366], [8.763, 0.166, 18.219], [5.128, 7.383, 18.314], [3.39, 1.123, 18.302], [5.343, 9.278, 16.52], [6.916, 9.415, 16.729], [0.112, 8.427, 15.487], [6.944, 6.512, 16.526], [1.725, 0.31, 15.113], [0.382, 1.191, 16.158], [8.02, 8.027, 16.018], [8.544, 9.923, 12.657], [2.8, 0.86, 13.604], [8.514, 7.834, 18.08], [5.014, 7.724, 12.679], [0.363, 0.363, 13.658], [9.328, 9.344, 15.096], [1.498, 9.008, 15.394], [2.473, 2.893, 11.547], [6.815, -0.145, 19.983], [8.518, 2.765, 15.683], [5.587, 4.886, 15.966], [7.217, 4.082, 15.391], [0.75, 4.548, 13.708]]}, "run_times": ["melt and quench of 2 cells with the learned potential PET-MAD, 64 runs (169 atoms): 2,091 to 5,476 s each on 4 vCPUs (AMD EPYC, Intel Xeon).", "r²SCAN relaxation, 128 runs (169 atoms): 141 to 1,250 s each on 16 vCPUs (AMD EPYC, Intel Xeon).", "HSE06 single point, 4 runs (169 atoms): 439 to 1,078 s each on 16 vCPUs (AMD EPYC, Intel Xeon)."]}